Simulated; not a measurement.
{"series": "Permittivity and gap: perovskite ATiO₃ with 4 Sn for Ti in 8 formula units, with its cations in a quasi-random order, stress-free", "what_changes": "A", "about": "These values are gathered from the members' own records, and the series may have further members that aren't given here. A pair of members is compared in the methods that have both. The methods disagree on it if two put it in opposite orders, each by more than any stated margin, and it's otherwise too close to tell if one is within that margin. Signs are counted likewise. A percentage is null where the mean size is within the margin. Agreement between methods doesn't show that they're right.", "quantities": [{"quantity": "1000 over the mean static permittivity", "methods_and_checks": [{"for": ["Ba"], "about": "DFT in VASP at 0 K, in small ordered cells, from structures that the learned potential PET-MAD proposed. Each functional has its own relaxations. A ferroelectric cell's permittivity is that of one frozen domain. So a dopant or strain that makes it more polar can lower it here, and yet raise it at room temperature, by bringing the Curie point nearer. No such permittivity has a check against measurements. Of the checks against measurements that bear on such cells, r²SCAN+rVV10 passed 2 and missed 3, as the members' records say. It missed the check of changes with doping and alloying. A doped cell is one arrangement in one shape of cell, either of which can decide the sign of a change."}, {"for": ["Ca"], "about": "DFT in VASP at 0 K, in small ordered cells, from structures that the learned potential PET-MAD proposed. Each functional has its own relaxations. A ferroelectric cell's permittivity is that of one frozen domain. So a dopant or strain that makes it more polar can lower it here, and yet raise it at room temperature, by bringing the Curie point nearer. No such permittivity has a check against measurements. Of the checks against measurements that bear on such cells, r²SCAN+rVV10 passed 2 and missed 3, as the members' records say. It missed the check of changes with doping and alloying. A doped cell is one arrangement in one shape of cell, either of which can decide the sign of a change. Undoped CaTiO₃'s permittivity in r²SCAN+rVV10 is about 290 to 590 along its axes, against a measured 170 at room temperature (quoted by Železný and others)."}, {"for": ["Sr"], "about": "DFT in VASP at 0 K, in small ordered cells, from structures that the learned potential PET-MAD proposed. Each functional has its own relaxations. A ferroelectric cell's permittivity is that of one frozen domain. So a dopant or strain that makes it more polar can lower it here, and yet raise it at room temperature, by bringing the Curie point nearer. No such permittivity has a check against measurements. Of the checks against measurements that bear on such cells, r²SCAN+rVV10 passed 2 and missed 3, as the members' records say. It missed the check of changes with doping and alloying. A doped cell is one arrangement in one shape of cell, either of which can decide the sign of a change. Undoped SrTiO₃ is slightly ferroelectric here in r²SCAN+rVV10 and PBEsol, but not in the LDA, so a change that undoes this can raise its permittivity. The real crystal isn't polar even when cold, because of its ions' quantum motion, which is left out here."}], "members": [{"member": "Ba", "note": "As the cell repeats, its added Sn atoms form an endless network of sites under 4 Å apart. By formal charges, its ions' shifts give a polarisation in µC/cm² of 8.8 in r²SCAN+rVV10, 9.1 in PBEsol and 7.9 in the LDA. Its own record lists a doubt.", "r²SCAN+rVV10": 36.3, "PBEsol": 32.0, "LDA": 32.3}, {"member": "Ca", "note": "As the cell repeats, its added Sn atoms form an endless network of sites under 4 Å apart. By formal charges, its ions' shifts give a polarisation in µC/cm² of 5.7 in r²SCAN+rVV10, 6.2 in PBEsol and 4.8 in the LDA. Its own record lists a doubt.", "r²SCAN+rVV10": 26.8, "PBEsol": 26.9, "LDA": 24.7}, {"member": "Sr", "note": "As the cell repeats, its added Sn atoms form an endless network of sites under 4 Å apart. By formal charges, its ions' shifts give a polarisation in µC/cm² of 6 in r²SCAN+rVV10, 7.9 in PBEsol and 4.9 in the LDA. Its own record lists a doubt.", "r²SCAN+rVV10": 14.4, "PBEsol": 20.5, "LDA": 14.9}], "agreement": {"margin": 0.5, "all methods": {"on_each_member's_sign": {"agree": 3, "disagree": 0}, "on_each_pair's_order": {"agree": 3, "disagree": 0}}, "PBEsol against r²SCAN+rVV10": {"on_each_member's_sign": {"agree": 3, "disagree": 0}, "on_each_pair's_order": {"agree": 3, "disagree": 0}, "mean_difference": 0.633, "mean_absolute_difference_as_percent_of_the_mean_size": 13.5, "mean_absolute_difference_in_changes_between_members_as_percent_of_their_mean_size": 47.5}, "LDA against r²SCAN+rVV10": {"on_each_member's_sign": {"agree": 3, "disagree": 0}, "on_each_pair's_order": {"agree": 3, "disagree": 0}, "mean_difference": -1.87, "mean_absolute_difference_as_percent_of_the_mean_size": 8.5, "mean_absolute_difference_in_changes_between_members_as_percent_of_their_mean_size": 20.5}}}, {"quantity": "the permittivity between fields of ±1 MV/cm along the most polarisable axis", "methods_and_checks": ["DFT in VASP at 0 K, in small ordered cells, from structures that the learned potential PET-MAD proposed. Each functional has its own relaxations. Of the checks against measurements that bear on such cells, r²SCAN+rVV10 passed none and missed 1, as the members' records say. A doped cell is one arrangement in one shape of cell, either of which can decide the sign of a change."], "members": [{"member": "Ba", "note": "As the cell repeats, its added Sn atoms form an endless network of sites under 4 Å apart. Its own record lists a doubt.", "r²SCAN+rVV10": 29.1, "PBEsol": 32.8, "LDA": 34.4}, {"member": "Ca", "note": "As the cell repeats, its added Sn atoms form an endless network of sites under 4 Å apart. Its own record lists a doubt.", "r²SCAN+rVV10": 65.8, "PBEsol": 73.7, "LDA": 57.9}, {"member": "Sr", "note": "As the cell repeats, its added Sn atoms form an endless network of sites under 4 Å apart. The field switches it in r²SCAN+rVV10 and PBEsol. Its own record lists a doubt.", "r²SCAN+rVV10": 80.1, "PBEsol": 91.1, "LDA": 70.5}], "agreement": {"margin": 2.1, "all methods": {"on_each_member's_sign": {"agree": 3, "disagree": 0}, "on_each_pair's_order": {"agree": 3, "disagree": 0}}, "PBEsol against r²SCAN+rVV10": {"on_each_member's_sign": {"agree": 3, "disagree": 0}, "on_each_pair's_order": {"agree": 3, "disagree": 0}, "mean_difference": 7.53, "mean_absolute_difference_as_percent_of_the_mean_size": 12.9, "mean_absolute_difference_in_changes_between_members_as_percent_of_their_mean_size": 14.3}, "LDA against r²SCAN+rVV10": {"on_each_member's_sign": {"agree": 3, "disagree": 0}, "on_each_pair's_order": {"agree": 3, "disagree": 0}, "mean_difference": -4.07, "mean_absolute_difference_as_percent_of_the_mean_size": 13.0, "mean_absolute_difference_in_changes_between_members_as_percent_of_their_mean_size": 29.2}}}, {"quantity": "the gap, in eV", "methods_and_checks": ["DFT in VASP at 0 K, in small ordered cells, from structures that the learned potential PET-MAD proposed. Each functional has its own relaxations, but for the hybrids and any G₀W₀, which are on the r²SCAN+rVV10 structures. Of the checks against measurements that bear on such cells, HSE06 passed 1 and missed none, as the members' records say. A doped cell is one arrangement in one shape of cell, either of which can decide the sign of a change."], "members": [{"member": "Ba", "note": "As the cell repeats, its added Sn atoms form an endless network of sites under 4 Å apart. Its own record lists a doubt.", "r²SCAN+rVV10": 3.25, "PBEsol": 2.69, "LDA": 2.82, "HSE06": 4.34, "dielectric-dependent hybrid": 4.53}, {"member": "Ca", "note": "As the cell repeats, its added Sn atoms form an endless network of sites under 4 Å apart. Its own record lists a doubt.", "r²SCAN+rVV10": 3.51, "PBEsol": 3.16, "LDA": 3.13, "HSE06": 4.74, "dielectric-dependent hybrid": 5.03}, {"member": "Sr", "note": "As the cell repeats, its added Sn atoms form an endless network of sites under 4 Å apart. Its own record lists a doubt.", "r²SCAN+rVV10": 3.13, "PBEsol": 2.76, "LDA": 2.76, "HSE06": 4.33, "dielectric-dependent hybrid": 4.61}], "agreement": {"margin": 0.02, "all methods": {"on_each_member's_sign": {"agree": 3, "disagree": 0}, "on_each_pair's_order": {"agree": 2, "disagree": 1}}, "PBEsol against r²SCAN+rVV10": {"on_each_member's_sign": {"agree": 3, "disagree": 0}, "on_each_pair's_order": {"agree": 2, "disagree": 1}, "mean_difference": -0.427, "mean_absolute_difference_as_percent_of_the_mean_size": 12.9, "mean_absolute_difference_in_changes_between_members_as_percent_of_their_mean_size": 55.3}, "LDA against r²SCAN+rVV10": {"on_each_member's_sign": {"agree": 3, "disagree": 0}, "on_each_pair's_order": {"agree": 3, "disagree": 0}, "mean_difference": -0.393, "mean_absolute_difference_as_percent_of_the_mean_size": 11.9, "mean_absolute_difference_in_changes_between_members_as_percent_of_their_mean_size": 15.8}, "HSE06 against r²SCAN+rVV10": {"on_each_member's_sign": {"agree": 3, "disagree": 0}, "on_each_pair's_order": {"agree": 2, "disagree": 0, "too_close_to_tell": 1}, "mean_difference": 1.17, "mean_absolute_difference_as_percent_of_the_mean_size": 35.6, "mean_absolute_difference_in_changes_between_members_as_percent_of_their_mean_size": 36.8}, "dielectric-dependent hybrid against r²SCAN+rVV10": {"on_each_member's_sign": {"agree": 3, "disagree": 0}, "on_each_pair's_order": {"agree": 2, "disagree": 1}, "mean_difference": 1.43, "mean_absolute_difference_as_percent_of_the_mean_size": 43.3, "mean_absolute_difference_in_changes_between_members_as_percent_of_their_mean_size": 63.2}}}]}